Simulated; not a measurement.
{"formula": "C20H15ClN2O", "space_group": "P-1", "property": "spin–orbit splittings at the band edges", "method": {"name": "r²SCAN with spin–orbit coupling", "program": "dft", "known_error": "In our tests on 11 semiconductors with no atom heavier than tellurium, r²SCAN's split-off energies were typically 5% under the measured ones (in Carrier and Wei, arXiv:cond-mat/0403409), while its gaps are usually too narrow, and its spin splittings have had only one test against measurement (Sakano et al., arXiv:1205.3005)."}, "notes": ["The bands, and so the gap, were made self-consistent with spin–orbit coupling, with no atom moved.", "The crystal has an inversion, which with time reversal keeps every level twofold, so no band's spins are split.", "Coordinates of k are in the reciprocal axes of the conventional cell."], "caution": "The crystal's structure or ground state is in some doubt; see the notes after the results.", "values": {"r²SCAN_gap_without_the_coupling_eV": 1.84, "r²SCAN_gap_with_the_coupling_eV": 1.84, "valence_top_at": "zone-boundary point k = (0.5, 0.5, 0.5)", "conduction_bottom_at": "zone-boundary point k = (0.5, 0.5, 0.5)", "valence_spin_splitting_meV": 0, "valence_spin_splitting_coefficient_α_eV_Å": 0, "conduction_spin_splitting_meV": 0, "conduction_spin_splitting_coefficient_α_eV_Å": 0}, "structure": {"cell": {"a": 8.826, "b": 8.867, "c": 10.777, "alpha": 77.82, "beta": 67.13, "gamma": 85.99}, "sites": [["C", "2i", 0.0071, 0.3546, 0.126], ["C", "2i", 0.0098, 0.7122, 0.4014], ["C", "2i", 0.0252, 0.4261, 0.7615], ["C", "2i", 0.0788, 0.4678, 0.1637], ["C", "2i", 0.1007, 0.8369, 0.5445], ["C", "2i", 0.105, 0.2435, 0.0551], ["C", "2i", 0.1195, 0.8254, 0.412], ["C", "2i", 0.199, 0.9377, 0.564], ["C", "2i", 0.1965, 0.4333, 0.7255], ["C", "2i", 0.2364, 0.9188, 0.2988], ["C", "2i", 0.2507, 0.4631, 0.1297], ["C", "2i", 0.261, 0.5514, 0.7636], ["C", "2i", 0.2711, 0.2437, 0.024], ["C", "2i", 0.3073, 0.3233, 0.6622], ["C", "2i", 0.3162, 0.0295, 0.4506], ["C", "2i", 0.3339, 0.0204, 0.3185], ["C", "2i", 0.3441, 0.3539, 0.0616], ["C", "2i", 0.4315, 0.5653, 0.7282], ["C", "2i", 0.4648, 0.5394, 0.3395], ["C", "2i", 0.4722, 0.3366, 0.6306], ["H", "2i", 0.0055, 0.7674, 0.6304], ["H", "2i", 0.047, 0.1581, 0.0285], ["H", "2i", 0.1486, 0.7387, 0.1903], ["H", "2i", 0.1833, 0.9459, 0.6674], ["H", "2i", 0.2064, 0.7277, 0.8726], ["H", "2i", 0.2534, 0.9153, 0.1941], ["H", "2i", 0.259, 0.2289, 0.639], ["H", "2i", 0.3073, 0.5453, 0.1602], ["H", "2i", 0.346, 0.1561, 0.9722], ["H", "2i", 0.333, 0.5256, 0.3719], ["H", "2i", 0.3941, 0.1083, 0.4647], ["H", "2i", 0.4269, 0.0893, 0.2297], ["H", "2i", 0.475, 0.3475, 0.0389], ["H", "2i", 0.444, 0.7472, 0.4192], ["H", "2i", 0.4772, 0.6589, 0.755], ["O", "2i", 0.1021, 0.3563, 0.4983], ["N", "2i", 0.0468, 0.6869, 0.2701], ["N", "2i", 0.1577, 0.6492, 0.8367], ["Cl", "2i", 0.2806, 0.8587, 0.9671]], "relaxed_in": "r²SCAN+rVV10", "starting_structure": "a measured one from the Crystallography Open Database"}, "ground_state": {"method": "r²SCAN+rVV10", "program": "dft", "energy_above_hull_meV_per_atom": 184, "magnetic_order": "none"}, "notes_on_the_results": {"notes": ["Without the coupling, neither edge is a threefold level that lies clear of the other bands, so no split-off energy is given.", "The remaining notes are on the crystal's structure and ground state.", "In our tests on crystals of molecules, so narrow a gap in r²SCAN+rVV10 was typically 25 to 40% narrower than HSE06's, which may itself be too narrow."]}, "run_times": {"this_property": ["r²SCAN single point, 2 runs (78 atoms): 11 s (18 k-points) and 50 s (60 k-points) on 16 vCPUs (Intel Xeon).", "r²SCAN single point with band energies, 2 runs (78 atoms, 18 k-points): 22 s (bands at 24 k-points) and 23 s (bands at 70 k-points) on 16 vCPUs.", "r²SCAN+SOC single point with band energies (78 atoms, 18 k-points, with a search for the band edges over many further k-points): 24 s on 16 vCPUs (AMD EPYC).", "Together these used 35 vCPU-minutes."]}}